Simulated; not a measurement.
{"formula": "C10H16N2O7", "space_group": "P1", "property": "point defect", "of": {"defect": "C vacancy", "site": ["C", "1a", 0.5749, 0.741, 0.0622]}, "method": {"name": "r²SCAN+rVV10 supercell at one k-point, searched from several starting structures in PBEsol, corrected for its size, and set against HSE06's band edges", "program": "VASP 6.6.1, with our DFT code for the band edges and the permittivity, and pydefect 0.10.1 for the correction"}, "notes": ["Only the nearest neighbours are listed, so longer bonds may be left out.", "The remaining notes are on the crystal's structure and ground state.", "The gap in r²SCAN+rVV10 is typically 20 to 30% too narrow, by our tests."], "caution": "Some of these results are doubtful; see the notes after them.", "structure": {"cell": {"a": 7.121, "b": 9.781, "c": 10.53, "alpha": 117.76, "beta": 105.8, "gamma": 91.56}, "sites": [["C", "1a", 0, 0, 0], ["C", "1a", 0.0159, 0.8305, 0.9288], ["C", "1a", 0.0581, 0.7562, 0.0138], ["C", "1a", 0.0772, 0.5965, 0.9465], ["C", "1a", 0.0929, 0.0966, 0.6962], ["C", "1a", 0.1094, 0.0901, 0.5514], ["C", "1a", 0.2425, 0.3869, 0.3427], ["C", "1a", 0.3213, 0.0815, 0.5442], ["C", "1a", 0.4543, 0.375, 0.3407], ["C", "1a", 0.5173, 0.7413, 0.8248], ["C", "1a", 0.5323, 0.5092, 0.3223], ["C", "1a", 0.5361, 0.8186, 0.9799], ["C", "1a", 0.5779, 0.5099, 0.838], ["C", "1a", 0.5749, 0.741, 0.0622], ["C", "1a", 0.5966, 0.5819, 0.9882], ["C", "1a", 0.5931, 0.8211, 0.2261], ["C", "1a", 0.7423, 0.502, 0.3132], ["C", "1a", 0.879, 0.0999, 0.6952], ["C", "1a", 0.9891, 0.7441, 0.7718], ["C", "1a", 1.0081, 0.5901, 0.7091], ["H", "1a", 0.0155, -0.019, 0.4539], ["H", "1a", 0.0652, 0.404, 0.7414], ["H", "1a", 0.0209, 0.0503, 0.1205], ["H", "1a", 0.0459, 0.6808, 0.3565], ["H", "1a", 0.0776, 0.8169, 0.134], ["H", "1a", 0.1199, 0.4035, 0.9687], ["H", "1a", 0.127, 0.5789, 0.136], ["H", "1a", 0.1332, 0.2622, 0.5088], ["H", "1a", 0.1104, 0.0678, 0.9865], ["H", "1a", 0.1321, -0.0119, 0.6944], ["H", "1a", 0.2542, 0.7736, 0.3999], ["H", "1a", 0.3481, 0.208, 0.8574], ["H", "1a", 0.4352, 0.4955, 0.2146], ["H", "1a", 0.4512, 0.2646, 0.2403], ["H", "1a", 0.4717, 0.7511, 0.6291], ["H", "1a", 0.4826, 0.9278, 0.7897], ["H", "1a", 0.4656, 0.7736, 0.2419], ["H", "1a", 0.5291, 0.529, 0.6467], ["H", "1a", 0.5196, 0.9407, 0.0323], ["H", "1a", 0.5315, 0.2951, 0.4818], ["H", "1a", 0.5947, 0.3893, 0.7734], ["H", "1a", 0.6002, 0.9476, 0.2741], ["H", "1a", 0.6048, 0.984, 0.5823], ["H", "1a", 0.6304, 0.5171, 0.0489], ["H", "1a", 0.631, 0.2381, 0.0248], ["H", "1a", 0.666, 0.7144, 0.4807], ["H", "1a", 0.6528, 0.1822, 0.8651], ["H", "1a", 0.7247, 0.7992, 0.2912], ["H", "1a", 0.8552, 0.0167, 0.9452], ["H", "1a", 0.9533, 0.7968, 0.6999], ["H", "1a", 0.9789, 0.372, 0.2165], ["H", "1a", 0.9918, 0.5168, 0.5908], ["O", "1a", 0.0448, 0.2229, 0.5457], ["O", "1a", 0.1214, 0.3598, 0.2119], ["O", "1a", 0.1302, 0.722, 0.3175], ["O", "1a", 0.1968, 0.4202, 0.4559], ["O", "1a", 0.2141, 0.2314, 0.8262], ["O", "1a", 0.3911, 0.1662, 0.5035], ["O", "1a", 0.4067, 0.9844, 0.5772], ["O", "1a", 0.5313, 0.6558, 0.4442], ["O", "1a", 0.5659, 0.1646, 0.9163], ["O", "1a", 0.5796, 0.3855, 0.4749], ["O", "1a", 0.7561, 0.972, 0.5874], ["O", "1a", 0.7681, 0.3782, 0.2075], ["O", "1a", 0.8315, 0.214, 0.7888], ["O", "1a", 0.8702, 0.621, 0.4085], ["N", "1a", 0.0517, 0.5199, 0.7955], ["N", "1a", 0.1205, 0.5208, 0.0244], ["N", "1a", 0.4796, 0.8103, 0.7398], ["N", "1a", 0.5388, 0.5887, 0.7597]], "relaxed_in": "r²SCAN+rVV10", "starting_structure": "a measured one from the Crystallography Open Database"}, "values": {"stable_charges": null, "transition_levels": null, "formation_energy_with_fermi_level_at_valence_band_top_eV": null, "formation_energy_with_fermi_level_in_mid_gap_eV": null}, "ground_state": {"method": "r²SCAN+rVV10", "program": "our DFT code", "energy_above_hull_meV_per_atom": 149, "magnetic_order": "none"}, "notes_on_the_results": {"notes": ["Charges from +2 to −2 were calculated, in a supercell of 140 atoms whose images lie 10.5 Å apart. There, at one mean-value k-point, away from Γ, VASP relaxed 19 defect structures with PBEsol, and then, with r²SCAN+rVV10, the best at each charge that the defect held. A relaxation stops, often at its first step in the second functional, once it is predicted to gain under 4 meV more in the first or 8 meV in the second, and that gain is counted. One that runs out of steps may have up to 50 meV left. The size correction (after Kumagai and Oba) uses a static permittivity of 3.9 to 4.3 by axis. Of three sites it is on the one that is lowest at a charge of 0, by 0.43 and 2.75 eV in PBEsol. Its other charges were started only there, and on another site its levels may differ. Of the 20 sites that C has, only three were calculated.", "The band edges are HSE06's, by our DFT code, 4.1 eV apart. Aligned by the mean electrostatic potential, HSE06's valence-band top lies 0.41 eV below r²SCAN+rVV10's, and its conduction-band bottom 0.41 eV above r²SCAN+rVV10's, whose gap is 3.33 eV with the supercell's settings. Unless it is said below, a deep level stays put while those edges move, so its depth changes by that edge's shift.", "The defect's levels aren't settled, since at a charge of +2 a run didn't finish or didn't settle, and at a charge of −2 the whole cell rearranged.", "The study goes on without counting those runs of the defect, so none of the numbers below is settled. As the Fermi level rises through the gap, the defect's charge goes from 0 to −2. (0/−2) lies 3.90 eV above the valence-band top and 0.24 eV below the conduction-band bottom. It takes more than one electron at once (negative U), and there the charge −1 lies 0.97 eV higher.", "At a charge of 0, one H atom nearby moves 2.7 Å, into the empty site, and then has 1 C at 1.09 Å, while 3 other H atoms move 1.5 to 2.4 Å, and 3 atoms have between them formed 2 C–C bonds of 1.52 Å. At a charge of −2, one H atom nearby moves 2.3 Å towards the site, and then has 1 C at 1.09 Å, while one other H atom moves 1.3 Å away from the site, and 4 atoms have between them formed 1 C–H bond of 1.09 Å and 1 C–C bond of 1.43 Å.", "Formation energy, not settled: 0.62 eV with the Fermi level in mid-gap (0.62 eV at the valence-band top and 0.13 eV at the conduction-band bottom), with a chemical potential, counted from the element at 0 K, of 0.00 eV for C, in equilibrium with elemental C, solid H₂O from the Materials Project and solid (NH₄)₂CO₃·H₂O from OQMD. By these energies the crystal can't form from H₂, N₂ and O₂ at 1000 K and 1 bar (−0.71 eV for H, −1.03 eV for N and −1.10 eV for O), so, of the growths that its competing phases allow, the one that needs the least of those gases is taken, whether or not it is the best. These energies put the crystal 149 meV per atom above its competing phases of other formulas, so it is taken as level with them, which narrows the chemical potentials' range or fixes them.", "At a charge of +2 and −2 at least one starting structure didn't settle, or rearranged the whole cell, and is left out. That near the conduction-band bottom, and at so high a charge, (0/−2) may not lie in the gap at all, given the error of the correction for the cell's size.", "These further numbers aren't settled. Another state at a charge of −2 isn't counted, since the whole cell rearranged. If it is counted, then by r²SCAN+rVV10's own states, at +2, +1, 0, −1 and −2, (0/−2) lies 0.52 eV below the conduction-band bottom."], "on_the_method": {"known_error": "This sort of defect wasn't checked systematically, but donors' levels deeper than 0.1 eV were 0.4 eV from measured ones on average, and anion vacancies' 0.6 eV; formation energies were 0.5 eV off for Schottky and Frenkel pairs, nearly all in halides, and a like calculation of neutral oxygen vacancies was 0.8 eV off."}}, "run_times": {"this_property": ["Our DFT code, r²SCAN single point, 2 runs (70 atoms): 18 s (24 k-points) and 50 s (80 k-points) on 16 vCPUs (AMD EPYC).", "Our DFT code, r²SCAN single point with band energies, 2 runs (70 atoms, 24 k-points): 24 s (bands at 15 k-points) and 52 s (bands at 76 k-points) on 16 vCPUs (AMD EPYC).", "Our DFT code, HSE06 single point with band energies (70 atoms, 12 k-points, bands at 2 k-points): 5.4 min on 32 vCPUs (Intel Xeon).", "Our DFT code, r²SCAN single point with band energies (70 atoms, 36 k-points, bands at 4 k-points): 46 s on 16 vCPUs (Intel Xeon).", "Our DFT code, r²SCAN DFPT Γ-point phonons, permittivity and Born charges with their ground state (70 atoms, 24 k-points, further k-points of its own for the field's response): 13 min on 16 vCPUs (Intel Xeon).", "pydefect, finite-size charge corrections, 20 runs: 2 to 4 s each on 4 vCPUs, summing to 49 s.", "Its runs, timed or not, include those on the perfect crystal, and any on an element, but not those behind its hull of competing phases."]}}